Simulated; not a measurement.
{"formula": "In3GaSb4", "space_group": "I-42m", "property": "band gap under pressure", "method": {"name": "r²SCAN+rVV10, from cells of slightly less and more volume with the shape and atoms relaxed, at 0 K", "program": "dft", "known_error": "In our tests of r²SCAN on nine mostly stiff crystals without moments, the gap's dE/d ln V was on average 1.0 eV from the measured one and its dE/dP 7 meV per GPa, though a soft crystal's error per GPa can be many times that."}, "notes": ["The remaining notes are on the crystal's structure and ground state.", "With spin–orbit coupling a gap in r²SCAN+rVV10 is usually too narrow, so it needn't be nearer the real one than the gap without."], "caution": "Some of these results are doubtful; see the notes after them.", "values": {"gap_slope_with_pressure_meV_per_GPa": 130, "gap_slope_with_log_volume_eV": -6.23, "least_direct_gap_slope_with_log_volume_eV": -6.23, "hydrostatic_bulk_modulus_GPa": 47.9}, "structure": {"cell": {"a": 6.419, "c": 12.813}, "sites": [["In", "2a", 0, 0, 0], ["In", "4d", 0, 0.5, 0.25], ["Ga", "2b", 0, 0, 0.5], ["Sb", "8i", 0.2384, 0.2384, 0.3794]], "relaxed_in": "r²SCAN+rVV10", "starting_structure": "a calculated one from the Alexandria database"}, "ground_state": {"method": "r²SCAN+rVV10", "program": "dft", "energy_above_hull_meV_per_atom": 5, "band_gap_eV": 0.16, "band_gap_with_spin_orbit_eV": 0.0, "magnetic_order": "none"}, "notes_on_the_results": {"notes": ["With 1% less and more volume (steps of 0.01 in ln V), and the shape and atoms relaxed, the pressure changes by +0.49 and −0.47 GPa, which is a bulk modulus of 47.9 GPa. Each 1% of volume changes a by 0.34% and c by 0.33%.", "The r²SCAN+rVV10 gap changes by +62 meV when squeezed and by −62 meV when stretched, so dE/d ln V is −6.23 eV and dE/dP is 130.0 meV per GPa.", "The gap stays direct, so the least direct gap has nearly the same slope.", "Spin–orbit coupling closes the gap in r²SCAN+rVV10, so these values, which leave it out, may be far off.", "The remaining notes are on the crystal's structure and ground state.", "In r²SCAN+rVV10, a gap as narrow as this crystal's is often half the real one, or less."]}, "run_times": {"this_property": ["r²SCAN+rVV10 relaxation in a fixed cell, 5 runs (8 atoms, 147 k-points): from 7 s (1 step) to 9 s (3 steps) on 16 vCPUs, summing to 40 s.", "r²SCAN+rVV10 single point with band energies, 3 runs (8 atoms): from 8 s (5×5×5 k-mesh, bands at 61 k-points) to 14 s (147 k-points, bands at 90 k-points) on 16 vCPUs (AMD EPYC), summing to 31 s.", "Together these used 19 vCPU-minutes."]}}